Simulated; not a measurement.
{"material": "amorphous Hf₀.₆Ti₀.₄O₂ on GaN", "family": "amorphous insulators on GaN and silicon carbide", "design": {"channel": "GaN", "host": "Hf", "guest": "Ti", "share": 0.4, "nitrogen": 0}, "what": "one periodic stack of amorphous Hf₀.₆Ti₀.₄O₂ and GaN(0001), with two interfaces", "formula": "Ga120Hf21Ti14H18N120O79", "method": "Quenched from the melt with the learned potential PET-MAD, and partly relaxed in r²SCAN with the channel's inner planes held. The barriers use this stack's line-up, HSE06 edges for the channel, and dielectric-dependent PBE0 edges for the vibrating glass. The channel is two mirrored halves, whose backs are capped with hydrogen and face each other across a gap.", "check_against_measurements": {"summary": "Barriers for holes were compared with 18 photoemission values from three groups, mostly of simple oxides on GaN. A change of insulator within one group's values was 0.63 eV off, against 1.03 eV for predicting no change, but among the metal oxides alone it was hardly better than predicting no change. Barriers for electrons failed the same check (1.6 eV off, no better than no change), and oxynitrides, the interface's own dipole and the other properties are unchecked.", "properties": {"barrier for holes": {"bar": "missed, with an error in a change of 0.63 eV, where 0.5 was allowed and predicting no change gives 1.03", "least_change_taken_as_resolved": "0.65 eV"}}, "failed": {"barrier for electrons": "an error in a change of 1.63 eV, against a bar of 0.50 and 1.60 for predicting no change"}}, "known_limit": "Against 12 measured cases on GaN and SiC, ten of this method's conduction edges were within about 0.8 eV, as often high as low. MgO's was about 3 eV too low, and that of an oxide of Al and Ti 1.5 eV too high. So a change in the barrier for electrons between insulators was no better than predicting none.", "caveats": ["By our own rule, a cell is partly crystallised if its cations' strongest Bragg peak is over half a perfect crystal's. Glassy ones have 0.15 to 0.4 of it, and some lie between.", "The hybrid's gaps of these glasses can miss those of real films by about 2 eV either way. Silica's is 9.9 eV against a measured 8.9 (Afanas'ev and Stesmans, 2000), and MgO's barriers on GaN are 2.3 eV for holes and 0.1 for electrons, against a measured 1.2 and 2.8 (Supardan and colleagues, 2019)."], "against_photoemission": "This very pair wasn't compared. In the check's HfO₂ on GaN, the barrier for holes is 0.31 eV above the median of 2 series of measurements (whose values span 1.3 eV). This design may miss by another amount.", "quench_ps": 13.8, "partly_crystallised": false, "strongest_bragg_peak_of_the_cations": 0.324, "barriers_ev": {"electrons": 1.274, "holes": 0.905}, "r2scan_gap_at_one_k_point_ev": 2.431, "largest_force_left_ev_angstrom": 0.05, "structure_from_learned_potential": {"lattice_angstrom": [[9.567, 5.524, 0.0], [-9.567, 5.524, 0.0], [0.0, 0.0, 44.445]], "sites_fractional": [["Ga", 0.9997, 0.5041, 0.6305], ["Ga", 0.1668, 0.8378, 0.6341], ["Ga", 0.9969, 0.0005, 0.6331], ["Ga", 0.1613, 0.3347, 0.6293], ["Ga", 0.3347, 0.6696, 0.632], ["Ga", 0.3263, 0.1673, 0.6322], ["Ga", 0.4988, 0.5013, 0.6299], ["Ga", 0.6634, 0.8337, 0.6303], ["Ga", 0.5014, 0.0001, 0.6319], ["Ga", 0.6666, 0.3363, 0.6288], ["Ga", 0.833, 0.6674, 0.6297], ["Ga", 0.8316, 0.1697, 0.6317], ["N", 0.1681, 0.6721, 0.6181], ["N", 0.334, 0.0015, 0.6186], ["N", 0.1598, 0.1668, 0.6166], ["N", 0.3302, 0.5021, 0.6162], ["N", 0.4984, 0.8344, 0.6164], ["N", 0.4957, 0.3314, 0.617], ["N", 0.6665, 0.6685, 0.6162], ["N", 0.8319, 0.0026, 0.6178], ["N", 0.6648, 0.1667, 0.6166], ["N", 0.834, 0.5028, 0.6156], ["N", 0.0016, 0.8361, 0.6176], ["N", 0.995, 0.3356, 0.6162], ["Ga", 0.1674, 0.6681, 0.5735], ["Ga", 0.3334, 0.9999, 0.5738], ["Ga", 0.1655, 0.1663, 0.5729], ["Ga", 0.3329, 0.5007, 0.5727], ["Ga", 0.4996, 0.8334, 0.5728], ["Ga", 0.4987, 0.3325, 0.5729], ["Ga", 0.6667, 0.6669, 0.5725], ["Ga", 0.8339, 0.0007, 0.5734], ["Ga", 0.6664, 0.166, 0.5728], ["Ga", 0.8338, 0.5005, 0.5722], ["Ga", 0.0011, 0.8342, 0.5734], ["Ga", 0.999, 0.3335, 0.5725], ["N", 0.0, 0.5, 0.5585], ["N", 0.1667, 0.8333, 0.5585], ["N", 0.0, 0.0, 0.5585], ["N", 0.1667, 0.3333, 0.5585], ["N", 0.3333, 0.6667, 0.5585], ["N", 0.3333, 0.1667, 0.5585], ["N", 0.5, 0.5, 0.5585], ["N", 0.6667, 0.8333, 0.5585], ["N", 0.5, 0.0, 0.5585], ["N", 0.6667, 0.3333, 0.5585], ["N", 0.8333, 0.6667, 0.5585], ["N", 0.8333, 0.1667, 0.5585], ["Ga", 0.0, 0.5, 0.5144], ["Ga", 0.1667, 0.8333, 0.5144], ["Ga", 0.0, 0.0, 0.5144], ["Ga", 0.1667, 0.3333, 0.5144], ["Ga", 0.3333, 0.6667, 0.5144], ["Ga", 0.3333, 0.1667, 0.5144], ["Ga", 0.5, 0.5, 0.5144], ["Ga", 0.6667, 0.8333, 0.5144], ["Ga", 0.5, 0.0, 0.5144], ["Ga", 0.6667, 0.3333, 0.5144], ["Ga", 0.8333, 0.6667, 0.5144], ["Ga", 0.8333, 0.1667, 0.5144], ["N", 0.1667, 0.6667, 0.5], ["N", 0.3333, 1.0, 0.5], ["N", 0.1667, 0.1667, 0.5], ["N", 0.3333, 0.5, 0.5], ["N", 0.5, 0.8333, 0.5], ["N", 0.5, 0.3333, 0.5], ["N", 0.6667, 0.6667, 0.5], ["N", 0.8333, 1.0, 0.5], ["N", 0.6667, 0.1667, 0.5], ["N", 0.8333, 0.5, 0.5], ["N", 0.0, 0.8333, 0.5], ["N", 1.0, 0.3333, 0.5], ["Ga", 0.1667, 0.6667, 0.456], ["Ga", 0.3333, 1.0, 0.456], ["Ga", 0.1667, 0.1667, 0.456], ["Ga", 0.3333, 0.5, 0.456], ["Ga", 0.5, 0.8333, 0.456], ["Ga", 0.5, 0.3333, 0.456], ["Ga", 0.6667, 0.6667, 0.456], ["Ga", 0.8333, 1.0, 0.456], ["Ga", 0.6667, 0.1667, 0.456], ["Ga", 0.8333, 0.5, 0.456], ["Ga", 0.0, 0.8333, 0.456], ["Ga", 1.0, 0.3333, 0.456], ["N", 0.0, 0.5, 0.4416], ["N", 0.1667, 0.8333, 0.4416], ["N", 0.0, 0.0, 0.4416], ["N", 0.1667, 0.3333, 0.4416], ["N", 0.3333, 0.6667, 0.4416], ["N", 0.3333, 0.1667, 0.4416], ["N", 0.5, 0.5, 0.4416], ["N", 0.6667, 0.8333, 0.4416], ["N", 0.5, 0.0, 0.4416], ["N", 0.6667, 0.3333, 0.4416], ["N", 0.8333, 0.6667, 0.4416], ["N", 0.8333, 0.1667, 0.4416], ["Ga", 0.0, 0.5, 0.3975], ["Ga", 0.1667, 0.8333, 0.3975], ["Ga", 0.0, 0.0, 0.3975], ["Ga", 0.1667, 0.3333, 0.3975], ["Ga", 0.3333, 0.6667, 0.3975], ["Ga", 0.3333, 0.1667, 0.3975], ["Ga", 0.5, 0.5, 0.3975], ["Ga", 0.6667, 0.8333, 0.3975], ["Ga", 0.5, 0.0, 0.3975], ["Ga", 0.6667, 0.3333, 0.3975], ["Ga", 0.8333, 0.6667, 0.3975], ["Ga", 0.8333, 0.1667, 0.3975], ["N", 0.1667, 0.6667, 0.3831], ["N", 0.3333, 1.0, 0.3831], ["N", 0.1667, 0.1667, 0.3831], ["N", 0.3333, 0.5, 0.3831], ["N", 0.5, 0.8333, 0.3831], ["N", 0.5, 0.3333, 0.3831], ["N", 0.6667, 0.6667, 0.3831], ["N", 0.8333, 1.0, 0.3831], ["N", 0.6667, 0.1667, 0.3831], ["N", 0.8333, 0.5, 0.3831], ["N", 0.0, 0.8333, 0.3831], ["N", 1.0, 0.3333, 0.3831], ["H", 0.3333, 1.0, 0.3602], ["H", 0.1667, 0.1667, 0.3602], ["H", 0.3333, 0.5, 0.3602], ["H", 0.5, 0.8333, 0.3602], ["H", 0.6667, 0.6667, 0.3602], ["H", 0.6667, 0.1667, 0.3602], ["H", 0.8333, 0.5, 0.3602], ["H", 0.0, 0.8333, 0.3602], ["H", 1.0, 0.3333, 0.3602], ["Ga", 0.9957, 0.4963, 0.0016], ["Ga", 0.1657, 0.8297, 0.9999], ["Ga", 0.0009, 0.0004, 0.9993], ["Ga", 0.1636, 0.3339, 0.9997], ["Ga", 0.3342, 0.664, 0.9995], ["Ga", 0.3309, 0.1622, 0.9987], ["Ga", 0.4996, 0.4972, 0.0017], ["Ga", 0.6693, 0.8334, 0.0018], ["Ga", 0.497, 0.9928, 0.9997], ["Ga", 0.6623, 0.329, 0.0002], ["Ga", 0.8343, 0.6631, 0.0006], ["Ga", 0.8308, 0.165, 0.0008], ["N", 0.1666, 0.6638, 0.0139], ["N", 0.3319, 0.9951, 0.014], ["N", 0.1657, 0.1678, 0.0137], ["N", 0.332, 0.4979, 0.0147], ["N", 0.4998, 0.8292, 0.0147], ["N", 0.4952, 0.3285, 0.0145], ["N", 0.6683, 0.6646, 0.0148], ["N", 0.8356, 0.0007, 0.0149], ["N", 0.6623, 0.161, 0.0148], ["N", 0.8289, 0.4958, 0.0152], ["N", 0.0001, 0.8326, 0.014], ["N", 0.9974, 0.331, 0.015], ["Ga", 0.1672, 0.6667, 0.0582], ["Ga", 0.3335, 0.9996, 0.058], ["Ga", 0.1668, 0.1671, 0.0578], ["Ga", 0.3329, 0.4998, 0.0584], ["Ga", 0.4999, 0.833, 0.0585], ["Ga", 0.4992, 0.3321, 0.0583], ["Ga", 0.6672, 0.6664, 0.0587], ["Ga", 0.8342, 0.0006, 0.0586], ["Ga", 0.666, 0.1657, 0.0584], ["Ga", 0.8324, 0.4992, 0.0587], ["Ga", 0.0002, 0.8336, 0.0582], ["Ga", 0.9999, 0.3328, 0.0587], ["N", 0.0, 0.5, 0.0728], ["N", 0.1667, 0.8333, 0.0728], ["N", 0.0, 0.0, 0.0728], ["N", 0.1667, 0.3333, 0.0728], ["N", 0.3333, 0.6667, 0.0728], ["N", 0.3333, 0.1667, 0.0728], ["N", 0.5, 0.5, 0.0728], ["N", 0.6667, 0.8333, 0.0728], ["N", 0.5, 0.0, 0.0728], ["N", 0.6667, 0.3333, 0.0728], ["N", 0.8333, 0.6667, 0.0728], ["N", 0.8333, 0.1667, 0.0728], ["Ga", 0.0, 0.5, 0.1169], ["Ga", 0.1667, 0.8333, 0.1169], ["Ga", 0.0, 0.0, 0.1169], ["Ga", 0.1667, 0.3333, 0.1169], ["Ga", 0.3333, 0.6667, 0.1169], ["Ga", 0.3333, 0.1667, 0.1169], ["Ga", 0.5, 0.5, 0.1169], ["Ga", 0.6667, 0.8333, 0.1169], ["Ga", 0.5, 0.0, 0.1169], ["Ga", 0.6667, 0.3333, 0.1169], ["Ga", 0.8333, 0.6667, 0.1169], ["Ga", 0.8333, 0.1667, 0.1169], ["N", 0.1667, 0.6667, 0.1313], ["N", 0.3333, 1.0, 0.1313], ["N", 0.1667, 0.1667, 0.1313], ["N", 0.3333, 0.5, 0.1313], ["N", 0.5, 0.8333, 0.1313], ["N", 0.5, 0.3333, 0.1313], ["N", 0.6667, 0.6667, 0.1313], ["N", 0.8333, 1.0, 0.1313], ["N", 0.6667, 0.1667, 0.1313], ["N", 0.8333, 0.5, 0.1313], ["N", 0.0, 0.8333, 0.1313], ["N", 1.0, 0.3333, 0.1313], ["Ga", 0.1667, 0.6667, 0.1753], ["Ga", 0.3333, 1.0, 0.1753], ["Ga", 0.1667, 0.1667, 0.1753], ["Ga", 0.3333, 0.5, 0.1753], ["Ga", 0.5, 0.8333, 0.1753], ["Ga", 0.5, 0.3333, 0.1753], ["Ga", 0.6667, 0.6667, 0.1753], ["Ga", 0.8333, 1.0, 0.1753], ["Ga", 0.6667, 0.1667, 0.1753], ["Ga", 0.8333, 0.5, 0.1753], ["Ga", 0.0, 0.8333, 0.1753], ["Ga", 1.0, 0.3333, 0.1753], ["N", 0.0, 0.5, 0.1897], ["N", 0.1667, 0.8333, 0.1897], ["N", 0.0, 0.0, 0.1897], ["N", 0.1667, 0.3333, 0.1897], ["N", 0.3333, 0.6667, 0.1897], ["N", 0.3333, 0.1667, 0.1897], ["N", 0.5, 0.5, 0.1897], ["N", 0.6667, 0.8333, 0.1897], ["N", 0.5, 0.0, 0.1897], ["N", 0.6667, 0.3333, 0.1897], ["N", 0.8333, 0.6667, 0.1897], ["N", 0.8333, 0.1667, 0.1897], ["Ga", 0.0, 0.5, 0.2337], ["Ga", 0.1667, 0.8333, 0.2337], ["Ga", 0.0, 0.0, 0.2337], ["Ga", 0.1667, 0.3333, 0.2337], ["Ga", 0.3333, 0.6667, 0.2337], ["Ga", 0.3333, 0.1667, 0.2337], ["Ga", 0.5, 0.5, 0.2337], ["Ga", 0.6667, 0.8333, 0.2337], ["Ga", 0.5, 0.0, 0.2337], ["Ga", 0.6667, 0.3333, 0.2337], ["Ga", 0.8333, 0.6667, 0.2337], ["Ga", 0.8333, 0.1667, 0.2337], ["N", 0.1667, 0.6667, 0.2481], ["N", 0.3333, 1.0, 0.2481], ["N", 0.1667, 0.1667, 0.2481], ["N", 0.3333, 0.5, 0.2481], ["N", 0.5, 0.8333, 0.2481], ["N", 0.5, 0.3333, 0.2481], ["N", 0.6667, 0.6667, 0.2481], ["N", 0.8333, 1.0, 0.2481], ["N", 0.6667, 0.1667, 0.2481], ["N", 0.8333, 0.5, 0.2481], ["N", 0.0, 0.8333, 0.2481], ["N", 1.0, 0.3333, 0.2481], ["H", 0.3333, 1.0, 0.2711], ["H", 0.1667, 0.1667, 0.2711], ["H", 0.3333, 0.5, 0.2711], ["H", 0.5, 0.8333, 0.2711], ["H", 0.6667, 0.6667, 0.2711], ["H", 0.6667, 0.1667, 0.2711], ["H", 0.8333, 0.5, 0.2711], ["H", 0.0, 0.8333, 0.2711], ["H", 1.0, 0.3333, 0.2711], ["Ti", 0.9976, 0.6623, 0.9352], ["O", 0.3107, 0.3167, 0.9075], ["O", 0.1456, 0.1004, 0.7476], ["O", 0.6894, 0.3437, 0.6699], ["Ti", 0.6834, 0.5224, 0.8665], ["O", 0.4644, 0.6951, 0.7805], ["O", 0.1043, 0.2334, 0.8488], ["O", 0.7629, 0.7452, 0.7836], ["Hf", 0.3428, 0.4785, 0.9327], ["Ti", 0.101, 0.2357, 0.7587], ["Ti", 0.8573, 0.407, 0.8329], ["O", 0.4562, 0.1564, 0.773], ["O", 0.5991, 0.314, 0.7207], ["Hf", 0.7348, 0.0953, 0.8768], ["Hf", 0.5909, 0.6367, 0.756], ["O", 0.1599, 0.5152, 0.7172], ["O", 0.5219, 0.4281, 0.7684], ["O", 0.5628, 0.1226, 0.8936], ["Ti", 0.9929, 0.3466, 0.6972], ["O", 0.7083, 0.9495, 0.8078], ["O", 0.972, 0.9639, 0.6744], ["O", 0.6558, 0.5272, 0.9056], ["O", 0.6688, 0.9767, 0.9159], ["O", 0.8336, 0.9903, 0.8607], ["Hf", 0.5115, 0.8288, 0.7032], ["O", 0.0088, 0.7874, 0.9076], ["O", 0.5066, 0.5126, 0.9602], ["O", 0.8204, 0.8504, 0.911], ["O", 0.2674, 0.1363, 0.6711], ["O", 0.4195, 0.1205, 0.8396], ["O", 0.2974, 0.1207, 0.9592], ["O", 0.3312, 0.327, 0.7216], ["Hf", 0.1528, 0.0074, 0.7018], ["O", 0.0163, 0.2425, 0.7253], ["O", 0.9794, 0.4972, 0.9603], ["O", 0.5334, 0.4279, 0.8443], ["O", 0.5351, 0.0013, 0.6737], ["O", 0.7158, 0.3721, 0.8088], ["O", 0.3538, 0.6675, 0.9578], ["Hf", 0.7984, 0.7993, 0.6979], ["O", 0.8405, 0.2322, 0.8418], ["Ti", 0.2187, 0.3776, 0.817], ["Hf", 0.3261, 0.4677, 0.6949], ["Hf", 0.1937, 0.6111, 0.8716], ["O", 0.9938, 0.638, 0.7208], ["O", 0.2679, 0.5217, 0.8431], ["O", 0.6951, 0.8403, 0.9605], ["Ti", 0.4077, 0.9873, 0.7523], ["O", 0.5652, 0.9777, 0.8519], ["O", 0.4797, 0.4963, 0.6702], ["O", 0.9393, 0.0765, 0.7749], ["Ti", 0.8475, 0.9942, 0.9346], ["O", 0.3724, 0.8771, 0.7876], ["O", 0.7114, 0.6084, 0.7236], ["Hf", 0.7959, 0.5041, 0.7028], ["O", 0.506, 0.6643, 0.9151], ["O", 0.1719, 0.4396, 0.9007], ["O", 0.8282, 0.1684, 0.9589], ["Hf", 0.9731, 0.8838, 0.8679], ["O", 0.9515, 0.9405, 0.8201], ["Hf", 0.9151, 0.1106, 0.82], ["Ti", 0.4448, 0.2762, 0.7415], ["O", 0.3469, 0.7682, 0.9012], ["O", 0.8374, 0.6523, 0.958], ["O", 0.1633, 0.3723, 0.9586], ["O", 0.9609, 0.8661, 0.7266], ["O", 0.4369, 0.6244, 0.7248], ["O", 0.8429, 0.3476, 0.7174], ["O", 0.6555, 0.8268, 0.6721], ["Ti", 0.4116, 0.0044, 0.8685], ["O", 0.1344, 0.6177, 0.7831], ["O", 0.1016, 0.8446, 0.847], ["O", 0.3472, 0.6805, 0.6741], ["O", 0.9951, 0.9984, 0.9572], ["O", 0.3151, 0.7935, 0.8439], ["O", 0.3159, 0.7891, 0.7271], ["Hf", 0.9956, 0.369, 0.9291], ["O", 0.6743, 0.827, 0.7285], ["O", 0.7859, 0.4368, 0.8658], ["O", 0.0416, 0.298, 0.7994], ["O", 0.3053, 0.2815, 0.8084], ["Hf", 0.1741, 0.9855, 0.93], ["O", 0.1056, 0.0543, 0.8934], ["Ti", 0.1416, 0.237, 0.8891], ["O", 0.3346, 0.054, 0.7243], ["Hf", 0.9809, 0.9173, 0.7706], ["O", 0.6399, 0.2975, 0.9602], ["O", 0.1404, 0.8096, 0.9574], ["O", 0.161, 0.8365, 0.6777], ["Hf", 0.1642, 0.7693, 0.8121], ["O", 0.1246, 0.8768, 0.7822], ["Hf", 0.6629, 0.1836, 0.6981], ["Ti", 0.7406, 0.8022, 0.8227], ["O", 0.9736, 0.1723, 0.912], ["O", 0.2444, 0.4259, 0.7701], ["Hf", 0.682, 0.67, 0.9346], ["O", 0.0048, 0.5176, 0.6728], ["O", 0.0385, 0.5609, 0.9066], ["O", 0.8199, 0.6538, 0.6715], ["O", 0.0423, 0.5718, 0.8393], ["Hf", 0.497, 0.8351, 0.8174], ["Ti", 0.1405, 0.6733, 0.6999], ["Hf", 0.2743, 0.6155, 0.758], ["O", 0.7955, 0.7072, 0.8526], ["Hf", 0.4924, 0.2868, 0.8119], ["O", 0.5682, 0.02, 0.731], ["Hf", 0.6446, 0.1559, 0.9361], ["Ti", 0.4707, 0.8077, 0.9297], ["O", 0.299, 0.9822, 0.8998], ["O", 0.5654, 0.7146, 0.8355], ["O", 0.1438, 0.3536, 0.6707], ["O", 0.8359, 0.196, 0.674], ["O", 0.8126, 0.2707, 0.9074], ["O", 0.5002, 0.9706, 0.9576]]}, "structure_after_r2scan": {"lattice_angstrom": [[9.567, 5.524, 0.0], [-9.567, 5.524, 0.0], [0.0, 0.0, 44.445]], "sites_fractional": [["Ga", 0.001, 0.504, 0.6308], ["Ga", 0.1681, 0.8375, 0.634], ["Ga", 0.9984, 0.0002, 0.6328], ["Ga", 0.163, 0.3351, 0.6293], ["Ga", 0.3362, 0.6698, 0.6321], ["Ga", 0.3278, 0.1673, 0.632], ["Ga", 0.4999, 0.5015, 0.6297], ["Ga", 0.6649, 0.8337, 0.6302], ["Ga", 0.5032, 0.0005, 0.6321], ["Ga", 0.6679, 0.336, 0.6291], ["Ga", 0.8343, 0.6672, 0.6297], ["Ga", 0.8332, 0.1698, 0.6319], ["N", 0.1692, 0.672, 0.6181], ["N", 0.3352, 0.0014, 0.6186], ["N", 0.1613, 0.1671, 0.6166], ["N", 0.3315, 0.5025, 0.6161], ["N", 0.4998, 0.8346, 0.6165], ["N", 0.4974, 0.3316, 0.617], ["N", 0.6681, 0.6686, 0.6161], ["N", 0.8332, 0.0028, 0.6177], ["N", 0.6666, 0.1671, 0.6167], ["N", 0.8353, 0.5025, 0.6158], ["N", 0.0029, 0.8357, 0.6175], ["N", 0.9964, 0.3358, 0.6163], ["Ga", 0.1675, 0.6681, 0.5736], ["Ga", 0.3336, 0.9998, 0.5739], ["Ga", 0.1656, 0.1663, 0.5729], ["Ga", 0.3329, 0.5008, 0.5727], ["Ga", 0.4997, 0.8334, 0.5729], ["Ga", 0.499, 0.3325, 0.573], ["Ga", 0.667, 0.667, 0.5725], ["Ga", 0.8339, 0.0009, 0.5734], ["Ga", 0.6666, 0.1661, 0.5729], ["Ga", 0.834, 0.5005, 0.5723], ["Ga", 0.0012, 0.8341, 0.5734], ["Ga", 0.9991, 0.3335, 0.5727], ["N", 0.0, 0.5, 0.5585], ["N", 0.1667, 0.8333, 0.5585], ["N", 0.0, 0.0, 0.5585], ["N", 0.1667, 0.3333, 0.5585], ["N", 0.3333, 0.6667, 0.5585], ["N", 0.3333, 0.1667, 0.5585], ["N", 0.5, 0.5, 0.5585], ["N", 0.6667, 0.8333, 0.5585], ["N", 0.5, 0.0, 0.5585], ["N", 0.6667, 0.3333, 0.5585], ["N", 0.8333, 0.6667, 0.5585], ["N", 0.8333, 0.1667, 0.5585], ["Ga", 0.0, 0.5, 0.5144], ["Ga", 0.1667, 0.8333, 0.5144], ["Ga", 0.0, 0.0, 0.5144], ["Ga", 0.1667, 0.3333, 0.5144], ["Ga", 0.3333, 0.6667, 0.5144], ["Ga", 0.3333, 0.1667, 0.5144], ["Ga", 0.5, 0.5, 0.5144], ["Ga", 0.6667, 0.8333, 0.5144], ["Ga", 0.5, 0.0, 0.5144], ["Ga", 0.6667, 0.3333, 0.5144], ["Ga", 0.8333, 0.6667, 0.5144], ["Ga", 0.8333, 0.1667, 0.5144], ["N", 0.1667, 0.6667, 0.5], ["N", 0.3333, 1.0, 0.5], ["N", 0.1667, 0.1667, 0.5], ["N", 0.3333, 0.5, 0.5], ["N", 0.5, 0.8333, 0.5], ["N", 0.5, 0.3333, 0.5], ["N", 0.6667, 0.6667, 0.5], ["N", 0.8333, 1.0, 0.5], ["N", 0.6667, 0.1667, 0.5], ["N", 0.8333, 0.5, 0.5], ["N", 0.0, 0.8333, 0.5], ["N", 1.0, 0.3333, 0.5], ["Ga", 0.1667, 0.6667, 0.456], ["Ga", 0.3333, 1.0, 0.456], ["Ga", 0.1667, 0.1667, 0.456], ["Ga", 0.3333, 0.5, 0.456], ["Ga", 0.5, 0.8333, 0.456], ["Ga", 0.5, 0.3333, 0.456], ["Ga", 0.6667, 0.6667, 0.456], ["Ga", 0.8333, 1.0, 0.456], ["Ga", 0.6667, 0.1667, 0.456], ["Ga", 0.8333, 0.5, 0.456], ["Ga", 0.0, 0.8333, 0.456], ["Ga", 1.0, 0.3333, 0.456], ["N", 0.0, 0.5, 0.4416], ["N", 0.1667, 0.8333, 0.4416], ["N", 0.0, 0.0, 0.4416], ["N", 0.1667, 0.3333, 0.4416], ["N", 0.3333, 0.6667, 0.4416], ["N", 0.3333, 0.1667, 0.4416], ["N", 0.5, 0.5, 0.4416], ["N", 0.6667, 0.8333, 0.4416], ["N", 0.5, 0.0, 0.4416], ["N", 0.6667, 0.3333, 0.4416], ["N", 0.8333, 0.6667, 0.4416], ["N", 0.8333, 0.1667, 0.4416], ["Ga", 0.0, 0.5, 0.3975], ["Ga", 0.1667, 0.8333, 0.3975], ["Ga", 0.0, 0.0, 0.3975], ["Ga", 0.1667, 0.3333, 0.3975], ["Ga", 0.3333, 0.6667, 0.3975], ["Ga", 0.3333, 0.1667, 0.3975], ["Ga", 0.5, 0.5, 0.3975], ["Ga", 0.6667, 0.8333, 0.3975], ["Ga", 0.5, 0.0, 0.3975], ["Ga", 0.6667, 0.3333, 0.3975], ["Ga", 0.8333, 0.6667, 0.3975], ["Ga", 0.8333, 0.1667, 0.3975], ["N", 0.1667, 0.6667, 0.3831], ["N", 0.3333, 1.0, 0.3831], ["N", 0.1667, 0.1667, 0.3831], ["N", 0.3333, 0.5, 0.3831], ["N", 0.5, 0.8333, 0.3831], ["N", 0.5, 0.3333, 0.3831], ["N", 0.6667, 0.6667, 0.3831], ["N", 0.8333, 1.0, 0.3831], ["N", 0.6667, 0.1667, 0.3831], ["N", 0.8333, 0.5, 0.3831], ["N", 0.0, 0.8333, 0.3831], ["N", 1.0, 0.3333, 0.3831], ["H", 0.3333, 1.0, 0.3602], ["H", 0.1667, 0.1667, 0.3602], ["H", 0.3333, 0.5, 0.3602], ["H", 0.5, 0.8333, 0.3602], ["H", 0.6667, 0.6667, 0.3602], ["H", 0.6667, 0.1667, 0.3602], ["H", 0.8333, 0.5, 0.3602], ["H", 0.0, 0.8333, 0.3602], ["H", 1.0, 0.3333, 0.3602], ["Ga", 0.9972, 0.4972, 0.0014], ["Ga", 0.1673, 0.8304, 1.0], ["Ga", 0.0026, 0.0011, 0.9993], ["Ga", 0.1659, 0.3354, 0.9995], ["Ga", 0.3363, 0.6652, 0.9992], ["Ga", 0.3324, 0.1628, 0.9986], ["Ga", 0.5015, 0.4981, 0.0014], ["Ga", 0.6709, 0.8343, 0.0015], ["Ga", 0.499, 0.9938, 0.9995], ["Ga", 0.6642, 0.3299, 0.0002], ["Ga", 0.8362, 0.6639, 0.0005], ["Ga", 0.8328, 0.1659, 0.0008], ["N", 0.1685, 0.6647, 0.0138], ["N", 0.3336, 0.9958, 0.0139], ["N", 0.1675, 0.1687, 0.0136], ["N", 0.3343, 0.4992, 0.0145], ["N", 0.5017, 0.8302, 0.0146], ["N", 0.4971, 0.3294, 0.0143], ["N", 0.6701, 0.6657, 0.0146], ["N", 0.8372, 0.0013, 0.0148], ["N", 0.6642, 0.1617, 0.0147], ["N", 0.8308, 0.4968, 0.0152], ["N", 0.0019, 0.8333, 0.014], ["N", 0.9995, 0.3323, 0.0148], ["Ga", 0.1674, 0.6667, 0.0581], ["Ga", 0.3337, 0.9997, 0.058], ["Ga", 0.167, 0.1673, 0.0577], ["Ga", 0.3331, 0.4999, 0.0583], ["Ga", 0.5, 0.8331, 0.0584], ["Ga", 0.4993, 0.3323, 0.0582], ["Ga", 0.6673, 0.6665, 0.0585], ["Ga", 0.8344, 0.0006, 0.0585], ["Ga", 0.6661, 0.1657, 0.0583], ["Ga", 0.8325, 0.4994, 0.0587], ["Ga", 0.0003, 0.8337, 0.0582], ["Ga", 0.0001, 0.333, 0.0585], ["N", 0.0, 0.5, 0.0728], ["N", 0.1667, 0.8333, 0.0728], ["N", 0.0, 0.0, 0.0728], ["N", 0.1667, 0.3333, 0.0728], ["N", 0.3333, 0.6667, 0.0728], ["N", 0.3333, 0.1667, 0.0728], ["N", 0.5, 0.5, 0.0728], ["N", 0.6667, 0.8333, 0.0728], ["N", 0.5, 0.0, 0.0728], ["N", 0.6667, 0.3333, 0.0728], ["N", 0.8333, 0.6667, 0.0728], ["N", 0.8333, 0.1667, 0.0728], ["Ga", 0.0, 0.5, 0.1169], ["Ga", 0.1667, 0.8333, 0.1169], ["Ga", 0.0, 0.0, 0.1169], ["Ga", 0.1667, 0.3333, 0.1169], ["Ga", 0.3333, 0.6667, 0.1169], ["Ga", 0.3333, 0.1667, 0.1169], ["Ga", 0.5, 0.5, 0.1169], ["Ga", 0.6667, 0.8333, 0.1169], ["Ga", 0.5, 0.0, 0.1169], ["Ga", 0.6667, 0.3333, 0.1169], ["Ga", 0.8333, 0.6667, 0.1169], ["Ga", 0.8333, 0.1667, 0.1169], ["N", 0.1667, 0.6667, 0.1313], ["N", 0.3333, 1.0, 0.1313], ["N", 0.1667, 0.1667, 0.1313], ["N", 0.3333, 0.5, 0.1313], ["N", 0.5, 0.8333, 0.1313], ["N", 0.5, 0.3333, 0.1313], ["N", 0.6667, 0.6667, 0.1313], ["N", 0.8333, 1.0, 0.1313], ["N", 0.6667, 0.1667, 0.1313], ["N", 0.8333, 0.5, 0.1313], ["N", 0.0, 0.8333, 0.1313], ["N", 1.0, 0.3333, 0.1313], ["Ga", 0.1667, 0.6667, 0.1753], ["Ga", 0.3333, 1.0, 0.1753], ["Ga", 0.1667, 0.1667, 0.1753], ["Ga", 0.3333, 0.5, 0.1753], ["Ga", 0.5, 0.8333, 0.1753], ["Ga", 0.5, 0.3333, 0.1753], ["Ga", 0.6667, 0.6667, 0.1753], ["Ga", 0.8333, 1.0, 0.1753], ["Ga", 0.6667, 0.1667, 0.1753], ["Ga", 0.8333, 0.5, 0.1753], ["Ga", 0.0, 0.8333, 0.1753], ["Ga", 1.0, 0.3333, 0.1753], ["N", 0.0, 0.5, 0.1897], ["N", 0.1667, 0.8333, 0.1897], ["N", 0.0, 0.0, 0.1897], ["N", 0.1667, 0.3333, 0.1897], ["N", 0.3333, 0.6667, 0.1897], ["N", 0.3333, 0.1667, 0.1897], ["N", 0.5, 0.5, 0.1897], ["N", 0.6667, 0.8333, 0.1897], ["N", 0.5, 0.0, 0.1897], ["N", 0.6667, 0.3333, 0.1897], ["N", 0.8333, 0.6667, 0.1897], ["N", 0.8333, 0.1667, 0.1897], ["Ga", 0.0, 0.5, 0.2337], ["Ga", 0.1667, 0.8333, 0.2337], ["Ga", 0.0, 0.0, 0.2337], ["Ga", 0.1667, 0.3333, 0.2337], ["Ga", 0.3333, 0.6667, 0.2337], ["Ga", 0.3333, 0.1667, 0.2337], ["Ga", 0.5, 0.5, 0.2337], ["Ga", 0.6667, 0.8333, 0.2337], ["Ga", 0.5, 0.0, 0.2337], ["Ga", 0.6667, 0.3333, 0.2337], ["Ga", 0.8333, 0.6667, 0.2337], ["Ga", 0.8333, 0.1667, 0.2337], ["N", 0.1667, 0.6667, 0.2481], ["N", 0.3333, 1.0, 0.2481], ["N", 0.1667, 0.1667, 0.2481], ["N", 0.3333, 0.5, 0.2481], ["N", 0.5, 0.8333, 0.2481], ["N", 0.5, 0.3333, 0.2481], ["N", 0.6667, 0.6667, 0.2481], ["N", 0.8333, 1.0, 0.2481], ["N", 0.6667, 0.1667, 0.2481], ["N", 0.8333, 0.5, 0.2481], ["N", 0.0, 0.8333, 0.2481], ["N", 1.0, 0.3333, 0.2481], ["H", 0.3333, 1.0, 0.2711], ["H", 0.1667, 0.1667, 0.2711], ["H", 0.3333, 0.5, 0.2711], ["H", 0.5, 0.8333, 0.2711], ["H", 0.6667, 0.6667, 0.2711], ["H", 0.6667, 0.1667, 0.2711], ["H", 0.8333, 0.5, 0.2711], ["H", 0.0, 0.8333, 0.2711], ["H", 1.0, 0.3333, 0.2711], ["Ti", 0.0014, 0.6637, 0.9352], ["O", 0.3168, 0.3193, 0.9076], ["O", 0.1528, 0.1018, 0.7478], ["O", 0.6918, 0.3427, 0.67], ["Ti", 0.6917, 0.5246, 0.8661], ["O", 0.4712, 0.6986, 0.7802], ["O", 0.1131, 0.2356, 0.8485], ["O", 0.7695, 0.7488, 0.7828], ["Hf", 0.3475, 0.4817, 0.9323], ["Ti", 0.1088, 0.2378, 0.759], ["Ti", 0.8646, 0.4105, 0.8327], ["O", 0.4613, 0.1587, 0.7729], ["O", 0.6058, 0.3155, 0.721], ["Hf", 0.7423, 0.0995, 0.8766], ["Hf", 0.5972, 0.6404, 0.7555], ["O", 0.164, 0.5171, 0.7171], ["O", 0.5306, 0.4324, 0.7682], ["O", 0.5693, 0.1273, 0.8937], ["Ti", 0.9984, 0.3481, 0.6974], ["O", 0.7146, 0.9511, 0.8081], ["O", 0.9764, 0.9644, 0.674], ["O", 0.6643, 0.5311, 0.9051], ["O", 0.6749, 0.9799, 0.9157], ["O", 0.8439, 0.998, 0.8611], ["Hf", 0.5165, 0.8304, 0.703], ["O", 0.0123, 0.7884, 0.9075], ["O", 0.5101, 0.5138, 0.9598], ["O", 0.8244, 0.8521, 0.911], ["O", 0.2723, 0.1381, 0.671], ["O", 0.4293, 0.1246, 0.8394], ["O", 0.3018, 0.1232, 0.9589], ["O", 0.3392, 0.3285, 0.721], ["Hf", 0.1585, 0.0092, 0.7018], ["O", 0.0269, 0.2458, 0.725], ["O", 0.9832, 0.4989, 0.9602], ["O", 0.5411, 0.4315, 0.844], ["O", 0.5398, 0.0034, 0.6736], ["O", 0.7253, 0.3799, 0.8082], ["O", 0.3594, 0.6698, 0.9576], ["Hf", 0.8041, 0.8015, 0.6978], ["O", 0.8449, 0.2339, 0.841], ["Ti", 0.2272, 0.3795, 0.8172], ["Hf", 0.3293, 0.4686, 0.695], ["Hf", 0.2002, 0.6142, 0.8716], ["O", 0.9983, 0.64, 0.7208], ["O", 0.2745, 0.5241, 0.8431], ["O", 0.6972, 0.8413, 0.9602], ["Ti", 0.4124, 0.9878, 0.7522], ["O", 0.5717, 0.9799, 0.8522], ["O", 0.481, 0.4988, 0.6698], ["O", 0.946, 0.0785, 0.775], ["Ti", 0.8528, 0.9967, 0.9344], ["O", 0.3795, 0.8807, 0.7879], ["O", 0.7164, 0.6107, 0.7233], ["Hf", 0.8003, 0.5048, 0.7029], ["O", 0.5119, 0.6667, 0.9148], ["O", 0.1774, 0.4417, 0.9003], ["O", 0.8325, 0.1687, 0.9589], ["Hf", 0.9799, 0.886, 0.8676], ["O", 0.9557, 0.9415, 0.8199], ["Hf", 0.9222, 0.1135, 0.82], ["Ti", 0.4519, 0.2804, 0.7419], ["O", 0.3535, 0.7701, 0.9012], ["O", 0.8413, 0.6552, 0.9581], ["O", 0.1679, 0.3745, 0.9584], ["O", 0.9663, 0.8689, 0.7263], ["O", 0.4422, 0.6262, 0.7245], ["O", 0.8482, 0.3484, 0.7174], ["O", 0.6586, 0.8265, 0.6719], ["Ti", 0.4207, 0.009, 0.8688], ["O", 0.1431, 0.6182, 0.7837], ["O", 0.1079, 0.8474, 0.8466], ["O", 0.3493, 0.6823, 0.6741], ["O", 0.9989, 0.9995, 0.9573], ["O", 0.3221, 0.7949, 0.8441], ["O", 0.3201, 0.7899, 0.7274], ["Hf", 0.0019, 0.3722, 0.929], ["O", 0.6796, 0.8296, 0.7282], ["O", 0.7935, 0.4374, 0.8659], ["O", 0.0515, 0.3006, 0.7992], ["O", 0.3148, 0.2841, 0.8077], ["Hf", 0.1793, 0.9865, 0.93], ["O", 0.1113, 0.0558, 0.8934], ["Ti", 0.1482, 0.2386, 0.8891], ["O", 0.3389, 0.0522, 0.724], ["Hf", 0.9871, 0.9191, 0.7704], ["O", 0.6481, 0.3015, 0.9601], ["O", 0.1442, 0.8113, 0.9574], ["O", 0.165, 0.8374, 0.6774], ["Hf", 0.172, 0.7714, 0.812], ["O", 0.1267, 0.8726, 0.7816], ["Hf", 0.6681, 0.1845, 0.6985], ["Ti", 0.7472, 0.8023, 0.822], ["O", 0.9809, 0.1751, 0.9123], ["O", 0.252, 0.4271, 0.7694], ["Hf", 0.6868, 0.6713, 0.9344], ["O", 0.0076, 0.518, 0.673], ["O", 0.0464, 0.5653, 0.9068], ["O", 0.8237, 0.654, 0.6714], ["O", 0.0485, 0.5743, 0.8395], ["Hf", 0.5042, 0.837, 0.8178], ["Ti", 0.1457, 0.6754, 0.7002], ["Hf", 0.2809, 0.6162, 0.7581], ["O", 0.8025, 0.7093, 0.8522], ["Hf", 0.5004, 0.2897, 0.8119], ["O", 0.5729, 0.0204, 0.7311], ["Hf", 0.651, 0.1591, 0.9362], ["Ti", 0.4785, 0.8109, 0.9296], ["O", 0.3028, 0.9819, 0.8996], ["O", 0.5722, 0.716, 0.8351], ["O", 0.148, 0.3558, 0.6704], ["O", 0.84, 0.1968, 0.6741], ["O", 0.8197, 0.2733, 0.9073], ["O", 0.5056, 0.9738, 0.9576]]}, "definitions": "The barrier for holes is the channel's valence edge less the insulator's, and that for electrons is the insulator's conduction edge less the channel's. By our own rule, the glass's valence edge passes over one filled level for every 20 anions, which in oxides usually puts it 0.2 to 0.7 eV under the highest, and with nitrogen can put it further. Its conduction edge passes over up to as many empty levels that are spread over fewer than ten atoms.", "run_times": ["r²SCAN and HSE06 on the channel's crystal (4 atoms): 11 s on 16 vCPUs (Intel Xeon).", "melt, quench and vibrations of the glass with PET-MAD, 6 runs (105 atoms): 1,919 to 3,175 s each on 4 vCPUs (AMD EPYC).", "r²SCAN relaxation of the glass in the DFT code, 6 runs (105 atoms): 136 to 359 s each on 16 vCPUs (AMD EPYC).", "levels of the glass in the DFT code, once with HSE06 and twice with dielectric-dependent PBE0, 6 runs (105 atoms): 445 to 846 s each on 16 vCPUs (AMD EPYC, Intel Xeon).", "melt and quench of the insulator on the channel with PET-MAD, 10 runs (282 atoms): 1,068 to 2,437 s each on 16 vCPUs (AMD EPYC, Intel Xeon).", "r²SCAN relaxation of the stack in the DFT code, 10 runs (372 atoms): 495 to 902 s each on 16 vCPUs (AMD EPYC, Intel Xeon)."]}